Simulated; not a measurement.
{"formula": "SiN2", "space_group": "Pa-3", "property": "point defect", "of": {"defect": "O on N's site"}, "method": {"name": "r²SCAN supercell at one k-point, searched from several starting structures in PBEsol, relaxed in VASP, given its energies by single points in our DFT code, corrected for its size, and set against HSE06's band edges", "program": "VASP 6.6.1 for the supercells' structures, with our DFT code for their energies, our DFT code for the band edges and the permittivity, and pydefect 0.10.1 for the correction", "known_error": "Twenty donors' levels were 0.15 eV from measured ones on average, but the seven deeper than 0.1 eV were 0.4 off and the worst 1.4; formation energies were 0.5 eV off for Schottky and Frenkel pairs, nearly all in halides, and a like calculation of neutral oxygen vacancies was 0.8 eV off. All those tests but the oxygen vacancies' had VASP's energies for the supercells, and not our DFT code's. The cells weren't relaxed again in our DFT code, which would usually change the energies only slightly. A capture's relaxation and emission peak are more sensitive to that."}, "notes": ["Charges from +1 to −1 were calculated, in a supercell of 108 atoms whose images lie 9.9 Å apart. There, at one mean-value k-point, away from Γ, VASP relaxed eight defect structures with PBEsol, and then, with r²SCAN, the best at each charge that the defect held. A relaxation stops, often at its first step in the second functional, once it is predicted to gain under 4 meV more in the first or 8 meV in the second, and that gain is counted. One that runs out of steps may have up to 50 meV left. The size correction (after Kumagai and Oba) uses a static permittivity of 10.7.", "The remaining notes are on the crystal's structure and ground state.", "The gap in r²SCAN is typically 20 to 30% too narrow, by our tests."], "caution": "Some of these results are doubtful; see the notes after them.", "values": {"host_band_gap_eV": 6.73, "stable_charges": [1, 0, -1], "transition_levels": [{"charges": "+1/0", "above_valence_band_eV": 1.74, "below_conduction_band_eV": 4.99}, {"charges": "0/-1", "above_valence_band_eV": 2.55, "below_conduction_band_eV": 4.18}], "formation_energy_with_fermi_level_at_valence_band_top_eV": {"+1": 0.61, "0": 2.35, "-1": 4.9}, "formation_energy_with_fermi_level_in_mid_gap_eV": 1.53, "growth_for_these_energies": {"chemical_potentials_from_elements_at_0_K_eV": {"O": -3.17, "N": 0.0}, "in_equilibrium_with": ["the phases into which the crystal would decompose, in its place", "solid Si₃N₄ from the Materials Project", "solid Si₂ON₂ from the Materials Project"]}, "unpaired_electrons": {"+1": 0, "0": 1, "-1": 0}, "capture_of_a_carrier": {"charge_before": 0, "captures": "electron", "zero_phonon_line_eV": 4.18, "relaxation_energy_eV": 1.18, "mean_phonon_energy_meV": 95, "huang_rhys_factor": null, "classical_barrier_to_nonradiative_capture_eV": null, "emission_peak_if_radiative_eV": 3.01, "emission_width_at_300_K_eV": 0.81}}, "structure": {"cell": {"a": 4.44}, "sites": [["Si", "4a", 0, 0, 0], ["N", "8c", 0.4043, 0.4043, 0.4043]], "relaxed_in": "r²SCAN", "starting_structure": "a calculated one from the Open Quantum Materials Database"}, "ground_state": {"method": "r²SCAN", "program": "our DFT code", "energy_above_hull_meV_per_atom": 375, "magnetic_order": "none"}, "notes_on_the_results": {"notes": ["Aligned by the mean electrostatic potential, HSE06's valence-band top lies 0.67 eV below r²SCAN's, and its conduction-band bottom 0.30 eV above r²SCAN's, whose gap is 5.76 eV with the supercell's settings. Unless it is said below, a deep level stays put while those edges move, so its depth changes by that edge's shift.", "The formation energies and levels are from single points in our DFT code with r²SCAN, at the same k-point, on the structures that VASP relaxed: the perfect cell's and the defect's at charges of +1, 0 and −1. The elements' energies are our DFT code's too, as the chemical potentials are. The structures, the spins, the orbitals that decide which states count and the relaxation that follows a capture are VASP's. So are r²SCAN's own gap and band edges above, and the energy by which the perfect crystal traps a carrier, which therefore compares only roughly with the energies here.", "At a charge of +1, it has 1 N at 1.48 Å, where N had 1 N at 1.47 Å. At a charge of 0, with one unpaired electron and 64% of the atoms' spin on one N, it has 3 Si at 1.84 Å and 1 N at 2.03 Å, where N had 1 N at 1.47 Å and 3 Si at 1.89 Å, and lies 0.3 Å off the site. At a charge of −1, it has 3 Si at 1.79 Å, where N had 1 N at 1.47 Å and 3 Si at 1.89 Å, and lies 0.4 Å off the site.", "By these energies the crystal can't form from N₂ at 1000 K and 1 bar (−1.03 eV for N), so, of the growths that its competing phases allow, the one that needs the least of that gas is taken, whether or not it is the best. These energies put the crystal 372 meV per atom above its competing phases of other formulas, so it is taken as level with them, which narrows the chemical potentials' range or fixes them.", "At a charge of 0 the defect can capture an electron from the conduction-band bottom, which frees 4.18 eV. The atoms then move, by 1.0 amu^½ Å in mass-weighted distance, and give 1.18 eV to phonons, so the emission peaks at 3.01 eV. Of that relaxation, 0.22 eV is the correction for the cell's size, mostly for the ions' polarisation beyond it. The motion and its forces are only those within the cell. By the forces that set off that motion, the phonons' mean energy is 95 meV. That makes the band 0.79 eV wide at half its height in the cold, and 0.81 eV at 300 K. The classical barrier to capture and the Huang–Rhys factor are too sensitive to the small forces that were left on the initial structure to be given. Any error in HSE06's gap passes into these energies. Stiff modes rule the phonons' mean energy, so a Huang–Rhys factor made from it would be a lower bound. The electron is taken from its band's edge, though by this method it first traps itself in this crystal, by 2.71 eV, which would lower the zero-phonon line by as much. In our tests in GaN, this method's emission peaks were 0.15 to 0.9 eV too low.", "With the Fermi level less than 1.83 eV below the conduction-band bottom its energy is below zero, so it would form until it had pushed the Fermi level back. No growth is in equilibrium with so unstable a crystal. Its own atoms' chemical potentials are on average 0.37 eV higher than those that are used, and one element's may be several times that, which would shift the formation energies, but not the levels.", "Only the nearest neighbours are listed, so longer bonds may be left out. HSE06 often makes so wide a gap too narrow, by a few tenths of an eV or, in the widest, by over 2 eV, so levels may lie further from one edge or both than is given, and one just inside the true gap may be missed. The edges' error also passes into the formation energies of charged states, and of those with a shallow or localised carrier."]}, "run_times": {"this_property": ["Our DFT code, r²SCAN single point, 5 runs: from 6 s (12 atoms, 5×5×5 k-mesh) to 53 s (108 atoms, 1 k-point, spin-polarised) on 4 vCPUs, summing to 2.2 min.", "Our DFT code, HSE06 single point with band energies (12 atoms, 54 k-points, bands at 4 k-points): 14 s on 16 vCPUs (AMD EPYC).", "Our DFT code, r²SCAN single point with band energies (12 atoms, 250 k-points, bands at 4 k-points): 3 s on 4 vCPUs (AMD EPYC).", "Our DFT code, r²SCAN DFPT Γ-point phonons, permittivity and Born charges with their ground state (12 atoms, 5×5×5 k-mesh, 5×5×5 k-mesh for the density and further k-points of its own for the field's response): 8 s on 16 vCPUs (AMD EPYC).", "pydefect, finite-size charge corrections, 9 runs: 2 to 3 s each on 4 vCPUs (AMD EPYC), summing to 24 s.", "Its runs, timed or not, include those on the perfect crystal, and any on an element, but not those behind its hull of competing phases."]}}